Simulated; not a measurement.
{"formula": "SiC", "space_group": "R3m", "property": "surface energy and band edges", "of": {"face": "(1 0 -1 1)", "terminations": ["C, with Si at 0.08 Å, C at 0.33 Å, Si at 0.42 Å and C at 0.78 Å beneath it as cut", "Si, with C at 0.08 Å, Si at 0.33 Å, C at 0.42 Å and Si at 0.78 Å beneath it as cut"]}, "method": {"name": "r²SCAN on a slab, with HSE06 for the band edges that are marked so", "program": "dft", "known_error": "We haven't tested such a face's values against measurement."}, "notes": ["The surface stress is rough: in our test on one face of a metal, it went from 0.8 to 1.9 N/m with the mesh and the thickness.", "The cut breaks 14.5 Si–C (1.88 to 1.89 Å) bonds per nm², for the two new faces together.", "The slab's two sides differ, so its energy and stress are their means, and any pair of numbers is in the order of the terminations.", "The slab is bare and stoichiometric. A learned potential (PET-OMat) chose its cut and starting positions, from which r²SCAN relaxed it, with its middle held. A reconstruction may have been missed.", "The remaining notes are on the crystal's structure and ground state.", "The gap in r²SCAN is typically 20 to 30% too narrow, by our tests."], "caution": "Some of these results are doubtful; see the notes after them.", "values": {"mean_surface_energy_J_per_m2": 3.59, "ionisation_energy_eV": null, "electron_affinity_eV": null, "mean_tensile_surface_stress_averaged_over_directions_N_per_m": -0.2, "outer_atoms_move_out_from_slab_middle_A": [{"C": -0.16}, {"Si": -0.2}]}, "measured": ["Measured on SiC (hexagonal, P63mc): mean surface energy 3 J/m².", "Measured on SiC (phase not stated): mean surface energy 2.8 J/m² (ceramic)."], "structure": {"cell": {"a": 3.079, "c": 60.41}, "sites": [["Si", "3a", 0, 0, 0], ["Si", "3a", 0, 0, 0.0834], ["Si", "3a", 0, 0, 0.2083], ["Si", "3a", 0, 0, 0.2917], ["Si", "3a", 0, 0, 0.4584], ["Si", "3a", 0, 0, 0.5833], ["Si", "3a", 0, 0, 0.7084], ["Si", "3a", 0, 0, 0.8333], ["C", "3a", 0, 0, 0.0312], ["C", "3a", 0, 0, 0.1146], ["C", "3a", 0, 0, 0.2395], ["C", "3a", 0, 0, 0.3229], ["C", "3a", 0, 0, 0.4896], ["C", "3a", 0, 0, 0.6147], ["C", "3a", 0, 0, 0.7397], ["C", "3a", 0, 0, 0.8646]], "relaxed_in": "r²SCAN", "starting_structure": "a measured one from the Crystallography Open Database", "slab": {"atoms": 192, "thickness_A": 16.0, "surface_cell": {"a": 6.16, "b": 20.22, "gamma": 94.4}}}, "ground_state": {"method": "r²SCAN", "program": "dft", "energy_above_hull_meV_per_atom": 0, "magnetic_order": "none"}, "notes_on_the_results": {"notes": ["Once relaxed, the slab seems to have an electric field inside, which tilts its levels from one face to the other. So its levels are unreliable, and aren't given as values.", "Relaxing forms new C–C bonds of 1.44 Å, and doubles the face's cell.", "It moves C atoms by up to 1.2 Å, so the values are of a face that has rearranged, and may no longer end as it was cut.", "The slab has no gap, because its faces have states of their own or charge passes between them. Moments or a larger reconstruction could open a gap and lower the energy.", "The surface stress isn't converged with thickness: a thinner slab gives -0.4 N/m."]}, "run_times": {"this_property": ["The learned potential PET-OMat, first guess at the structure, which DFT may not use (16 atoms): 11 s on 4 vCPUs (AMD EPYC).", "The learned potential PET-OMat, screening and relaxations of candidate slabs, 4 runs (at most 128 atoms): from 49 s (1 face) to 15 min (14 faces) on 16 vCPUs (AMD EPYC), summing to 25 min.", "r²SCAN relaxation in a fixed cell (112 atoms, 4 k-points, cell with vacuum, 5 steps): 4 s on one H100 GPU.", "r²SCAN single point (112 atoms, 12 k-points, cell with vacuum): 4 s on one H100 GPU.", "r²SCAN single point, 3 runs (16 atoms): from 51 s (264 k-points) to 2.2 min (1,350 k-points) on 4 vCPUs (Intel Xeon), summing to 4.3 min.", "r²SCAN single point (32 atoms, 675 k-points): 98 s on 16 vCPUs (AMD EPYC).", "r²SCAN relaxation in a fixed cell, 4 runs (cell with vacuum): from 90 s (128 atoms, 3 k-points, 13 steps) to 6.0 min (192 atoms, 12 k-points, 11 steps) on 16 vCPUs (AMD EPYC), summing to 12 min.", "r²SCAN single point, 11 runs (cell with vacuum): from 18 s (112 atoms, 4 k-points) to 5.1 min (192 atoms, 27 k-points) on 16 vCPUs (AMD EPYC), summing to 20 min.", "r²SCAN single point, 5 runs: from 12 s (16 atoms, 98 k-points) to 22 s (32 atoms, 40 k-points) on 4 vCPUs (AMD EPYC), summing to 88 s.", "r²SCAN single point with band energies (176 atoms, 12 k-points, bands at 14 k-points, cell with vacuum): 3.1 min on 16 vCPUs (AMD EPYC).", "r²SCAN single point with band energies, 2 runs (16 atoms, bands at 1 k-point): 5 s (49 k-points) and 6 s (64 k-points) on 4 vCPUs (AMD EPYC).", "HSE06 single point with band energies (16 atoms, 64 k-points, bands at 1 k-point): 15 s on 16 vCPUs (AMD EPYC).", "HSE06 single point, 2 runs (4 k-points, cell with vacuum): 2.8 min (112 atoms) and 5.0 min (128 atoms) on 16 vCPUs (AMD EPYC).", "Together these used 19 vCPU-hours and 8 s of an H100.", "These runs were for 5 cuts of its faces together."]}}